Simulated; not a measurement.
{"property": "core-level binding energies and their shifts (XPS)", "surface": "hydroxylated α-Al₂O₃(0001), with 15.3 bridging OH per nm²", "species": "ZrCl4 (zirconium tetrachloride), adsorbed whole. Its Zr is bonded to 3 O of the surface. It accepts 5 hydrogen bonds.", "structure_from": "r²SCAN+rVV10 in our DFT code relaxed it, after a search with a learned potential. It's the lowest structure found in which the adsorbate stays whole, and its reactions, which may lead lower, weren't searched for. In that functional it lies at -2.69 eV from the clean slab and the free adsorbate.", "series": ["Core levels after adsorption of compounds of Zr on hydroxylated α-Al₂O₃(0001), with 15.3 bridging OH per nm², changing the ligands", "Core levels after adsorption of the compounds MCl4 on hydroxylated α-Al₂O₃(0001), with 15.3 bridging OH per nm², changing the central atom M", "Core levels after adsorption of ZrCl4 on hydroxylated crystalline oxides, changing the oxide", "Core levels after adsorption of ZrCl4 on hydroxylated Al₂O₃, changing its form and face", "Core levels after adsorption of ZrCl4 on the metals, nitrides and oxides that meet in selective deposition, changing the surface", "Core levels after adsorption of ZrCl4 on α-Al₂O₃(0001), changing how the surface is ended"], "slab": "The slab was cut from the bulk crystal, with 4 Al–O₃–Al layers, of which the lowest is held. Each outer Al was replaced by three H. Its back is bare and relaxed. Here its cell has 49 Al, 84 O, 21 H, Zr and 4 Cl in all, on 1.37 nm², which makes 0.73 of the added species per nm².", "definition": "A binding energy is the energy that takes one electron out of that atom's core shell, with the other electrons relaxed and the nuclei held, as in the main line of an X-ray photoelectron spectrum (XPS). It counts from the clean face's vacuum level, with the substrate's own lines held where they are on the clean face, as spectra are aligned in practice. A measured spectrum counts from the sample's Fermi level, and so lies several eV lower, so it's the distances between the lines here, the substrate's included, that compare with one. A shift is this line less the other, so that a positive one is a higher binding energy. Its initial-state part is the change in the depth of the shell's Kohn–Sham level without a hole, and its final-state part is the rest, which is negative where the hole is better screened. Satellites, multiplets and vibrations are left out.", "method": "Plane-wave PAW DFT in VASP 6.6.1, in r²SCAN, HSE06 and PBEsol, all on that one structure, with a cutoff of 450 eV, real-space projectors, Gaussian smearing of 0.05 eV, the Γ point, and the Coulomb kernel cut off across the vacuum. The PAW files are Al_GW, O, H, Zr_sv and Cl_GW. Each energy is the difference of two self-consistent total energies, with and without the hole (ΔSCF). The hole is spherical and has no spin, and the rest of the core is frozen. The runs have no spin. The electron leaves the slab. Our own classical correction turns the thin slab, with a hole in every cell, into a thick solid with one hole. It treats the hole as a charge in a layered dielectric (after Komsa and Pasquarello, Phys. Rev. Lett. 110, 095505, 2013), whose permittivity is the slab's own answer to a field in r²SCAN. With a hole the bands' fillings are held, with few or no empty bands, so VASP's warnings of too few bands and of their order are expected. The energy is minimised until a step gains under 3 meV, or for at most 16 steps (twice, if those still gain over 30), in PBEsol from the ground state's orbitals, and then in each other functional from the last one's. That aims at the state which grows out of the ground state, though where the hole pulls an empty level down, electrons can drift into it. Charges are Bader's, from critic2, and count the hole's own. They're only a rough guide to a shift, since a hole makes its atom's basin swell, and the border between two atoms of one element moves easily. So a species' gain of Bader electrons overstates what the hole draws from the slab, most of all where its atom is bonded to the surface. A bond here is a distance within about 0.4 Å of the sum of two covalent radii.", "scale": "The calculation gives only differences, so each functional is made to match one measured line of each element, which no shift depends on: Zr 3d5/2 at 178.8 eV from the Fermi level in zirconium (as given by the X-Ray Data Booklet), with HSE06 made to match r²SCAN on ZrCl4 gas instead; Cl 2p3/2 at 207.39 eV in HCl gas (as given by Beach, 1985); O 1s at 539.9 eV in H2O gas (as given by Ozaki et al., 2016); Al 2p3/2 at 72.7 eV from the Fermi level in aluminium (as given by Preobrajenski et al., 2021), with HSE06 made to match r²SCAN on AlCl3 gas instead. ", "known_errors": "Our lab check was on OH, water and small molecules on oxides, half of them on TiO₂. r²SCAN missed 14 measured shifts between two lines of one element in one sample by 0.30 eV on average, or 11% of their mean size (HSE06 by 0.31 eV and PBEsol by 0.29 eV), and by 1.1 at most, and had the right sign in 14 of the 14 of 0.2 eV or more. It missed 4 distances between lines of unlike elements by 0.34 eV on average, or 0.16% (HSE06 by 0.26 eV and PBEsol by 0.53 eV), and by 0.5 at most. That met our own marks. It had no case like this one, with such a species on this sort of substrate, so these values' errors may be larger. A transition metal's own line in a compound is less sure: r²SCAN missed 6 measured shifts of Ti, Cr, Fe and Co between gases by 0.45 eV on average, or 18% (HSE06 by 0.30 eV). The scale of Zr and Al is set in a metallic crystal, and carries over to other materials less well. On such scales r²SCAN's binding energies of gases were off from measurements by -0.1 to +0.1 eV for Sn, -1.2 to -0.3 eV for Ti, -1.1 to -0.3 eV for Cr, +0.3 to +0.4 eV for Fe and +0.2 to +0.9 eV for Co (at most 0.3%), and no other element was tested. A distance between such a line and another element's has that error too, and shifts between like compounds should be surer. On the molecules by which we chose the PAW files, r²SCAN's shifts differed on average from those of all-electron PySCF, whose whole core relaxes, by 0.05 eV for Zr (2%; 4 molecules; 0.05 eV in the final-state part alone), 0.09 eV for Cl (3%; 7 molecules; 0.03 eV in the final-state part alone), 0.03 eV for O (2%; 8 molecules; 0.05 eV in the final-state part alone) and 0.15 eV for Al (6%; 6 molecules; 0.09 eV in the final-state part alone). In tests on a few insulators and semiconductors, a line moved by 0.03 eV on average and 0.16 at most with the holes twice as far apart, at the same coverage (21 holes, in PBEsol); by 0.03 eV on average and 0.10 at most with a thicker slab (9 holes, in PBEsol); by 0.01 eV on average and 0.08 at most with a finer k-mesh (15 holes, in PBEsol); by 0.03 eV on average and 0.13 at most with a cutoff of 600 eV and exact projectors (9 holes, in r²SCAN). Between our thin slabs of one compound, the distance of the substrate's own lines from each other varies by up to about 0.4 eV (0.7 in SrTiO₃). No shift of a surface species from a free molecule was checked against measurements, and such a one also has the error of the face's vacuum level. The lines are for this coverage, and include the field of the species in the other cells. In three PBEsol tests outside metals, a quarter of the coverage moved a line by 0.14 to 0.37 eV, or 14 to 27% of the species' change to the vacuum level. A line also depends on its structure: bonds 0.02 Å shorter moved one molecule's Hf 4f by 0.22 eV.", "substrate": {"about": "Its own lines are of a hole on one atom near the clean slab's middle, which is only 4 Å under its outermost atoms, moved by their initial-state shifts to the mean of that element's atoms there.", "binding_energy_eV": {"Al 2p3/2": {"r²SCAN": 77.52, "HSE06": 77.42, "PBEsol": 77.28}, "O 1s": {"r²SCAN": 534.24, "HSE06": 534.16, "PBEsol": 534.34}}, "standard_deviation_of_those_atoms'_levels_in_r²SCAN_eV": {"Al": 0.13, "O": 0.04}, "electronic_permittivity_in_the_slab's_middle_in_r²SCAN": 3.1, "change_of_the_vacuum_level_from_the_clean_face's_in_r²SCAN_eV": 1.99}, "lines": [{"line": "Zr 3d5/2", "atom": "Zr1", "which_is": "Zr in ZrCl4, bonded to 4 Cl, and to 3 O of the surface", "atoms_like_it_with_itself": 1, "bond_lengths_ang": {"Cl": [2.45, 2.48, 2.49, 2.55], "surface O": [2.23, 2.28, 2.36]}, "height_over_the_clean_face's_outermost_heavy_atom_ang": 1.7, "binding_energy_eV": {"r²SCAN": 186.49, "HSE06": 186.49, "PBEsol": 186.06}, "shifts": [{"from": "free ZrCl4's Zr bonded to 4 Cl", "eV": {"r²SCAN": -2.86, "HSE06": -2.86, "PBEsol": -2.9}, "initial-state_part_in_r²SCAN_eV": -1.77, "final-state_part_in_r²SCAN_eV": -1.09}], "in_r²SCAN": {"bader_charge_without_and_with_the_hole_e": [2.52, 2.45], "species'_gain_of_bader_electrons_with_the_hole": 0.34, "correction_for_the_hole's_images_already_included_eV": 2.44}}, {"line": "Cl 2p3/2", "atom": "Cl2", "which_is": "Cl in ZrCl4, bonded to Zr", "atoms_like_it_with_itself": 4, "bond_lengths_ang": {"Zr": [2.45]}, "hydrogen_bonds": ["accepted from O, 2.24 Å from the H"], "height_over_the_clean_face's_outermost_heavy_atom_ang": 2.7, "binding_energy_eV": {"r²SCAN": 202.09, "HSE06": 202.07, "PBEsol": 202.16}, "shifts": [{"from": "free ZrCl4's Cl bonded to Zr", "eV": {"r²SCAN": -3.91, "HSE06": -3.96, "PBEsol": -3.84}, "initial-state_part_in_r²SCAN_eV": -3.0, "final-state_part_in_r²SCAN_eV": -0.91}], "in_r²SCAN": {"bader_charge_without_and_with_the_hole_e": [-0.66, 0.05], "species'_gain_of_bader_electrons_with_the_hole": 0.16, "range_of_the_like_atoms'_initial-state_shifts_from_this_one_eV": [-0.02, 0.12], "correction_for_the_hole's_images_already_included_eV": 2.51}}, {"line": "O 1s", "atom": "O3", "which_is": "surface O bonded to H and 2 Al, and to Zr of the species", "atoms_like_it_with_itself": 3, "bond_lengths_ang": {"H": [0.98], "Al": [1.89, 2.0], "species Zr": [2.28]}, "hydrogen_bonds": ["donated to O, 2.10 Å from the H", "donated to O, 2.01 Å from the H"], "height_over_the_clean_face's_outermost_heavy_atom_ang": 0.0, "binding_energy_eV": {"r²SCAN": 536.08, "HSE06": 536.04, "PBEsol": 536.05}, "shifts": [{"from": "the substrate's own line", "eV": {"r²SCAN": 1.84, "HSE06": 1.88, "PBEsol": 1.71}, "initial-state_part_in_r²SCAN_eV": 1.5, "final-state_part_in_r²SCAN_eV": 0.34}], "in_r²SCAN": {"bader_charge_without_and_with_the_hole_e": [-1.48, -0.94], "range_of_the_like_atoms'_initial-state_shifts_from_this_one_eV": [-0.12, 0.17], "correction_for_the_hole's_images_already_included_eV": 2.25}}], "agreement_of_the_functionals": {"shifts_whose_sign_they_agree_on": 3, "shifts_whose_sign_they_disagree_on": 0, "their_mean_span": "0.11 eV, or 4% of the shifts' mean size"}, "clean_face's_top_atoms'_binding_energies_in_r²SCAN_eV": ["O bonded to H and 2 Al, 0.0 Å deep: 535.89", "O bonded to 4 Al, 2.2 Å deep: 534.48"], "structure": {"about": "In Å, with z along the outward normal. The atoms with lines are numbered, and the rest of the species and the slab's nearest atoms follow.", "cell_ang": [[12.576, 0.0, 0.0], [-6.288, 10.891, 0.0], [0.0, 0.0, 20.0]], "atoms": ["Zr1 0.00 0.00 0.00", "Cl2 1.60 1.57 0.98", "O3 1.41 -0.31 -1.76", "Cl 1.54 -1.70 0.95", "Cl -1.72 1.55 0.91", "Cl -1.69 -1.71 0.87", "H 2.18 0.30 -1.73", "Al 1.87 -1.90 -2.68", "Al 0.06 0.19 -3.16", "H -2.96 1.24 -0.87", "O -1.03 -0.78 -1.82", "H 2.56 2.34 -0.89", "O -0.19 1.56 -1.75", "H 0.94 -3.10 -0.88", "H -2.09 -3.30 -0.86", "H -3.40 -1.58 -0.85", "O 0.48 -1.42 -3.93", "H 3.43 -2.13 -0.85", "H -0.90 -1.76 -1.83", "O 2.97 -0.93 -3.90", "O 1.24 1.33 -3.94", "O 0.69 -2.96 -1.81", "H -1.08 1.97 -1.73", "O 3.37 -2.33 -1.79", "O 2.49 2.29 -1.85", "O 4.28 0.12 -1.78", "H -1.81 3.99 -0.87", "O -2.98 1.17 -1.84", "O -2.11 -3.46 -1.81", "Al 0.96 2.78 -2.65"]}, "run_times": ["the ground state of a slab in VASP, in PBEsol and then r²SCAN and then HSE06, with its answer to a field (159 atoms): 2,017 s on 16 vCPUs (AMD EPYC).", "a core hole of a slab in VASP, in PBEsol and then r²SCAN and then HSE06, 3 runs (159 atoms): 904 to 1,196 s each on 16 vCPUs (AMD EPYC, Intel Xeon)."]}